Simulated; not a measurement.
{"formula": "SrNiTeO6", "space_group": "P312", "property": "effective masses", "method": {"name": "r²SCAN+U without spin–orbit coupling or phonons, as the bare bands' conductivity masses, averaged over each edge's carriers at 300 K", "program": "The DFT code and BoltzTraP2 26.3.1"}, "notes": ["A carrier's mass is the harmonic mean over directions.", "The distance to the next band is the least at one k-point, among the states within 0.1 eV of the edge.", "Spin–orbit coupling on its heavy atoms can change the masses markedly.", "Coordinates of k are in the reciprocal axes of the conventional cell.", "The remaining notes are on the crystal's structure and ground state.", "In a compound of low-spin Fe, Co or Ni without moments, the gap in r²SCAN+U can be too wide as well as too narrow."], "caution": "Some of these results are doubtful; see the notes after them.", "values": {"electron_mass_mₑ": 3.0, "electron_masses_by_direction_mₑ": {"in the ab plane": 2.4, "along c": 5.5}, "electron_density_of_states_mass_mₑ": 4.5, "effective_density_of_conduction_states_at_300_K_per_cm3": 2.4e+20, "conduction_bottom_at": "near k = (0.66, −0.32, 0.18)", "distance_to_the_next_conduction_band_eV": 0.38, "hole_mass_mₑ": 6.5, "hole_masses_by_direction_mₑ": {"in the ab plane": 8.1, "along c": 4.7}, "hole_density_of_states_mass_mₑ": 9.1, "effective_density_of_valence_states_at_300_K_per_cm3": 6.9e+20, "valence_top_at": "near k = (0.35, 0.31, 0.02)", "distance_to_the_next_valence_band_eV": 0.02}, "structure": {"cell": {"a": 5.012, "c": 5.459}, "sites": [["Sr", "1a", 0, 0, 0], ["Ni", "1d", "1/3", "2/3", 0.5], ["Te", "1f", "2/3", "1/3", 0.5], ["O", "6l", 0.0079, 0.3811, 0.6956]], "relaxed_in": "r²SCAN+U (U = 2.4 eV on Ni)", "starting_structure": "a calculated one from the Alexandria database"}, "ground_state": {"method": "r²SCAN+U", "program": "dft", "energy_above_hull_meV_per_atom": 5, "magnetic_order": "none"}, "notes_on_the_results": {"notes": ["HSE06 puts the valence top at M, so the holes' masses may differ from these."], "on_the_method": {"known_error": "We have no test on bands as narrow as its holes', whose masses depend strongly on the functional and the U, and whose real carriers often hop as small polarons."}}, "run_times": {"this_property": ["r²SCAN+U single point with band energies, 4 runs (9 atoms, 448 k-points): from 9 s (bands at 2 k-points) to 21 s (bands at 154 k-points) on 4 vCPUs (AMD EPYC), summing to 57 s.", "r²SCAN+U single point with band energies, 2 runs (9 atoms, 448 k-points, bands at 320 k-points): 14 to 17 s each on 16 vCPUs (AMD EPYC).", "BoltzTraP2, band interpolation and Boltzmann transport (9 atoms, 6 bands, 195 irreducible k-points): 8 s on 4 vCPUs (AMD EPYC).", "Together these used 13 vCPU-minutes."]}}